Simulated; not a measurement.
{"formula": "La3Rh7As4", "space_group": "C2/m", "property": "Bader charges", "method": {"name": "r²SCAN, with Bader's analysis of the density", "program": "our DFT code", "known_error": "In our tests on over 100 crystals, our DFT code's and VASP's mean charges of an element differed by 0.01 e in the median, and by about 0.3 e at most, in perchlorates, where our DFT code's match a calculation with all the electrons."}, "notes": ["Sites are numbered by element in the order of the structure's list, and are given only where an element's atoms differ by 0.05 e or more.", "A Bader charge is not an oxidation state: in a salt it's usually smaller, and in an alloy it also counts how the atoms share the space.", "Our own script averages the atoms' charges, and gives any maximum of the density on a bond between two like atoms of a non-metal or metalloid to those atoms.", "Electrons between the atoms, as in an electride, count as an atom's unless the density has a maximum there."], "structure": {"cell": {"a": 15.747, "b": 4.122, "c": 9.624, "beta": 125.79}, "sites": [["La", "2a", 0, 0, 0], ["La", "4i", 0.3327, 0, 0.3385], ["Rh", "2c", 0, 0, 0.5], ["Rh", "4i", 0.1684, 0, 0.4231], ["Rh", "4i", 0.3011, 0, 0.958], ["Rh", "4i", 0.494, 0, 0.7287], ["As", "4i", 0.1107, 0, 0.8321], ["As", "4i", 0.3342, 0, 0.7226]], "relaxed_in": "r²SCAN", "starting_structure": "a calculated one from the Alexandria database"}, "values": {"mean_charges_e": {"La": 1.53, "Rh": -0.43, "As": -0.38}, "charges_of_unlike_sites_e": {"La1": 1.58, "La2": 1.5, "Rh1": -0.51, "Rh2": -0.42, "Rh3": -0.4, "Rh4": -0.45}, "mean_basin_volumes_Å3": {"La": 19.3, "Rh": 18.1, "As": 17.2}}, "ground_state": {"method": "r²SCAN", "program": "our DFT code", "energy_above_hull_meV_per_atom": 54, "magnetic_order": "none"}, "run_times": {"this_property": ["Our DFT code, r²SCAN single point with Bader charges (14 atoms, 375 k-points): 26 s on 16 vCPUs (AMD EPYC)."]}}